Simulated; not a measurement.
{"formula": "Al2SiO5", "space_group": "Pnnm", "property": "band gap under pressure", "method": {"name": "r²SCAN, from cells of slightly less and more volume with the shape and atoms relaxed, at 0 K", "program": "dft", "known_error": "In our tests of r²SCAN on nine mostly stiff crystals without moments, the gap's dE/d ln V was on average 1.0 eV from the measured one and its dE/dP 7 meV per GPa, though a soft crystal's error per GPa can be many times that."}, "notes": ["The remaining notes are on the crystal's structure and ground state.", "The gap in r²SCAN is typically 20 to 30% too narrow, by our tests."], "structure": {"cell": {"a": 7.791, "b": 7.897, "c": 5.558}, "sites": [["Al", "4e", 0, 0, 0.2418], ["Al", "4g", 0.1297, 0.3612, 0], ["Si", "4g", 0.2462, 0.7484, 0], ["O", "4g", 0.0773, 0.1371, 0], ["O", "4g", 0.1029, 0.5999, 0], ["O", "4g", 0.4247, 0.6376, 0], ["O", "8h", 0.2298, 0.8666, 0.2396]], "relaxed_in": "r²SCAN", "starting_structure": "a measured one from the Crystallography Open Database"}, "values": {"gap_slope_with_pressure_meV_per_GPa": 24.6, "gap_slope_with_log_volume_eV": -3.82, "least_direct_gap_slope_with_log_volume_eV": -3.82, "hydrostatic_bulk_modulus_GPa": 156}, "measured": ["The measured bulk modulus is 144.2 GPa, at room temperature, by high-pressure x-ray diffraction, on a single crystal (Burt et al., American Mineralogist, 2006).", "Crystals usually soften as they warm, so a modulus that is measured at room temperature tends to lie below the true one at 0 K.", "Measured: bulk modulus 151 GPa (single crystal, single-crystal X-ray diffraction to 3.7 GPa).", "Measured: bulk modulus 151 GPa (andalusite, isothermal, K' fixed at 4)."], "ground_state": {"method": "r²SCAN", "program": "dft", "energy_above_hull_meV_per_atom": 0, "band_gap_eV": 5.67, "magnetic_order": "none"}, "notes_on_the_results": {"notes": ["With 2% less and more volume (steps of 0.02 in ln V), and the shape and atoms relaxed, the pressure changes by +3.26 and −2.96 GPa, which is a bulk modulus of 156 GPa. Each 1% of volume changes a by 0.47%, b by 0.32% and c by 0.21%.", "The r²SCAN gap changes by +77 meV when squeezed and by −76 meV when stretched, so dE/d ln V is −3.82 eV and dE/dP is 24.6 meV per GPa.", "The gap stays direct, so the least direct gap has nearly the same slope."]}, "run_times": {"this_property": ["r²SCAN relaxation in a fixed cell, 6 runs (32 atoms, 120 k-points): from 12 s (2 steps) to 94 s (7 steps) on 16 vCPUs (AMD EPYC), summing to 4.5 min.", "r²SCAN single point with band energies, 3 runs (32 atoms, 24 k-points, bands at 46 k-points): 9 to 14 s each on 16 vCPUs (AMD EPYC), summing to 33 s.", "Together these used 80 vCPU-minutes."]}}